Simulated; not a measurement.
{"formula": "AgAu2F8", "space_group": "P2_1/c", "property": "Bader charges", "method": {"name": "r²SCAN, with Bader's analysis of the density", "program": "our DFT code", "known_error": "In our tests on over 100 crystals, our DFT code's and VASP's mean charges of an element differed by 0.01 e in the median, and by about 0.3 e at most, in perchlorates, where our DFT code's match a calculation with all the electrons."}, "notes": ["A Bader charge is not an oxidation state: in a salt it's usually smaller, and in an alloy it also counts how the atoms share the space.", "Our own script averages the atoms' charges, and gives any maximum of the density on a bond between two like atoms of a non-metal or metalloid to those atoms.", "The values leave out spin–orbit coupling.", "The remaining notes are on the crystal's structure and ground state.", "r²SCAN can choose the wrong magnetic order, or give one to a crystal that really has none."], "caution": "The crystal's structure or ground state is in some doubt; see the notes after the results.", "values": {"mean_charges_e": {"Ag": 1.31, "Au": 1.59, "F": -0.56}, "mean_basin_volumes_Å3": {"Ag": 15.2, "Au": 16.9, "F": 13.7}}, "structure": {"cell": {"a": 5.247, "b": 10.977, "c": 7.234, "beta": 130.4}, "sites": [["Ag", "2a", 0, 0, 0], ["Au", "4e", 0.2473, 0.1791, 0.5285], ["F", "4e", 0.0538, 0.7236, 0.7559], ["F", "4e", 0.0964, 0.0277, 0.3425], ["F", "4e", 0.4027, 0.172, 0.2119], ["F", "4e", 0.4624, 0.585, 0.6698]], "relaxed_in": "r²SCAN", "starting_structure": "a measured one from the Crystallography Open Database"}, "ground_state": {"method": "r²SCAN", "program": "our DFT code", "energy_above_hull_meV_per_atom": 0, "magnetic_order": "ferromagnetic", "kind_of_order_is_decided_in_this_method": false}, "notes_on_the_results": {"notes": ["The remaining notes are on the crystal's structure and ground state.", "The magnetic order is undecided, since the lowest states are too close to rank with confidence.", "The gap depends on the order: in r²SCAN and on the same k-points, another state, with opposed spins and no net moment, has a gap that is 0.09 eV wider.", "Without a U, the gap in r²SCAN of a compound with moments on an open d shell can be several times too narrow."]}, "run_times": {"this_property": ["Our DFT code, r²SCAN single point with Bader charges (22 atoms, 128 k-points, spin-polarised): 43 s on 16 vCPUs (AMD EPYC)."]}}